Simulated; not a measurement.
{"formula": "NaErP2S6", "space_group": "P-1", "property": "orbital make-up of the electronic states", "method": {"name": "r²SCAN, with Löwdin's projections of the states", "program": "our DFT code", "known_error": "In our tests on 61 crystals, our DFT code and VASP agreed within 0.05 eV on a centre and 1 point on a share nine times in ten, but another choice of orbitals often changes a share by 10 to 60% of itself, and typically moves a centre by 0.1 eV, or by 0.3 for an early metal's d and 0.7 for a metal's p."}, "notes": ["Our DFT code projects the states on free atoms' orbitals, made orthogonal by Löwdin's method, and our own script averages over energy, so counts and shares are approximate.", "A shell's centre is the mean energy of the middle 80% of its filled states, over all its element's atoms, and its marks are the means around their 10% and 90% points. Its count includes its share of the bonds, so a formally empty shell has one too.", "Energies are from the valence-band top, and states are counted down to −17 eV. A shell may have gaps between its marks, so its centre is a mean and needn't be a level. Weight in a distant band can pull a mark far out, and the centre too.", "The shares of the highest filled and the lowest empty state are means over any states that are degenerate with them. Those within 0.3 eV can differ, since a flatter band nearby can outweigh that state.", "The rest of the states lies in shells that aren't named, such as most elements' outer s, or in no orbital, as between the atoms. Most metals' empty p shells aren't projected on, so their neighbours' counts and shares take in part of that weight.", "The d shell of Er is wide enough to take in part of the neighbours' states, so its weight in the filled states can be too high.", "The remaining notes are on the crystal's structure and ground state.", "Er is calculated as trivalent, with its 4f electrons held in the core, so their moment and levels are left out. Its PAW file is pslibrary's, regenerated with an added f projector that was set by agreement with VASP.", "The gap in r²SCAN is usually too narrow, but the 4f levels that are left out, above all Pr's and Tb's, can really lie inside a wide gap, and make the real one narrower still."], "structure": {"cell": {"a": 6.901, "b": 7.11, "c": 9.154, "alpha": 86.94, "beta": 88.1, "gamma": 87.94}, "sites": [["Na", "2i", 0.032, 0.1039, 0.2235], ["Er", "2i", 0.4754, 0.6189, 0.2469], ["P", "2i", 0.1498, 0.5386, 0.5268], ["P", "2i", 0.4339, 0.8922, 0.9351], ["S", "2i", 0.1532, 0.5325, 0.7479], ["S", "2i", 0.1987, 0.7903, 0.4256], ["S", "2i", 0.2054, 0.7984, 0.0596], ["S", "2i", 0.3337, 0.3362, 0.4474], ["S", "2i", 0.3573, 0.3188, 0.0614], ["S", "2i", 0.3715, 0.0219, 0.7412]], "relaxed_in": "r²SCAN", "starting_structure": "a calculated one from the Materials Project"}, "values": {"filled_shells": {"Er 5d": {"electrons_per_atom": 1.7, "centre_eV": null, "lower_mark_eV": null, "upper_mark_eV": -0.9}, "P 3p": {"electrons_per_atom": 2.9, "centre_eV": null, "lower_mark_eV": null, "upper_mark_eV": -2.8}, "S 3p": {"electrons_per_atom": 4.6, "centre_eV": -2.24, "lower_mark_eV": -5.6, "upper_mark_eV": -0.6}}, "shares_within_0.3_eV_of_the_valence_band_top_percent": {"S 3p": 91, "P 3p": 3, "Er 5d": 2, "the rest": 4}, "shares_within_0.3_eV_of_the_conduction_band_bottom_percent": {"Er 5d": 36, "S 3p": 23, "P 3p": 14, "the rest": 27}, "shares_of_the_highest_filled_state_percent": {"S 3p": 89, "Er 5d": 3, "P 3p": 2, "the rest": 6}, "shares_of_the_lowest_empty_state_percent": {"Er 5d": 31, "S 3p": 25, "P 3p": 17, "the rest": 27}}, "ground_state": {"method": "r²SCAN", "program": "our DFT code", "energy_above_hull_meV_per_atom": 0, "magnetic_order_without_4f_moments": "none"}, "notes_on_the_results": {"notes": ["Part of Er 5d lies far down, among the s bands, which pull its lower mark down to −12.3 eV, and can pull its centre too, which comes out at −3.44 eV, so neither is given as a value.", "Part of P 3p lies far down, among the s bands, which pull its lower mark down to −12.9 eV, and can pull its centre too, which comes out at −7.10 eV, so neither is given as a value."]}, "run_times": {"this_property": ["Our DFT code, r²SCAN single point with density of states (20 atoms, 48 k-points, 384-point k-mesh for the density of states): 58 s on 16 vCPUs (AMD EPYC)."]}}